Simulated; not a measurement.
{"formula": "SrCa3U2N6", "space_group": "C2/m", "property": "band gap", "method": {"name": "HSE06, without phonons or spin–orbit coupling", "program": "dft", "known_error": "We have no test on such magnets, and in our tests on four magnetic dioxides of actinides HSE06 missed the measured gap by 0.3 eV on average."}, "notes": ["Whether the gap is direct is judged in the zone of the magnetic cell, which is twice as large as the crystal's primitive cell and folds its bands.", "HSE06 with spin–orbit coupling isn't set up here for magnets.", "Spin–orbit coupling, which is left out, splits a partly filled f shell, and may change this gap markedly.", "The remaining notes are on the crystal's structure and ground state.", "A partly filled 5f shell has several states in r²SCAN, and a calculation can end in one that is up to 0.1 eV per atom above the lowest, with another gap and another ranking of the magnetic orders. In our tests against measurement, r²SCAN bound U₂N₃ too strongly, by 0.12 to 0.15 eV per atom, though it had UN's formation energy right.", "The ground state's moments on uranium are the spins alone, without the orbital moments that spin–orbit coupling brings. The real moments on uranium, and their order, may be quite different, or they may vanish.", "r²SCAN puts the filled 5f levels of uranium too high and the empty ones too low, so the real gap may be much wider than r²SCAN's.", "r²SCAN can choose the wrong magnetic order, or give one to a crystal that really has none."], "structure": {"cell": {"a": 15.213, "b": 3.569, "c": 7.072, "beta": 102.5}, "sites": [["Sr", "2a", 0, 0, 0], ["Ca", "2c", 0, 0, 0.5], ["Ca", "4i", 0.3324, 0, 0.1643], ["U", "4i", 0.334, 0, 0.6693], ["N", "4i", 0.1728, 0, 0.1201], ["N", "4i", 0.1808, 0, 0.5703], ["N", "4i", 0.4751, 0, 0.7238]], "relaxed_in": "r²SCAN", "starting_structure": "a calculated one from the Alexandria database"}, "values": {"band_gap_eV": 2.22, "gap_type": "indirect", "least_direct_gap_eV": 2.26, "band_gap_with_spin_orbit_eV": null}, "ground_state": {"method": "r²SCAN", "program": "dft", "energy_above_hull_meV_per_atom": 64, "band_gap_eV": 0.74, "band_gap_with_spin_orbit_eV": 0.62, "magnetic_order": "antiferromagnetic"}, "run_times": {"this_property": ["HSE06 single point with band energies, 2 runs (24 atoms, 18 k-points, bands at 6 k-points, spin-polarised): 8.8 to 11 min each on 16 vCPUs (Intel Xeon).", "PBEsol+U single point, 2 runs (24 atoms, 8 k-points, spin-polarised): 26 to 34 s each on 4 vCPUs (Intel Xeon).", "PBEsol+U search for the lowest filling of the orbitals (24 atoms, 8 k-points, spin-polarised, light settings): 30 s on 4 vCPUs (Intel Xeon).", "Together these used 5.4 vCPU-hours."]}}